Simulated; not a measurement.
{"material": "P6₃/mmc Co(10-10) on Pnma ZrPtGe(100)", "family": "joints between two conductors", "design": {"substrate": "ZrPtGe", "film": "Co", "fit": 1}, "method": "One abrupt interface between two stoichiometric slabs in vacuum, at 0 K, with the film strained to the substrate. Indices are on the axes of each space group's standard setting. Each crystal was relaxed beforehand in r²SCAN+rVV10 in VASP. The learned potential PET-MAD ranked its faces and endings, and with D3 chose the arrangement, and but for magnetic metals and some other magnets set the film's thinning and inner displacements and each slab's far face, which DFT holds as they are. r²SCAN+rVV10 in our DFT code (PAW, 480 eV, dipole correction) relaxed up to 6 Å on each side of the interface, and the same atoms of each slab alone, for up to three pairs of endings. The values are those of the pair with the highest work of separation less the cost of its two cuts, which is the potential's less what the bare slabs gain in DFT.", "check_against_measurements": {"summary": "The works were compared with published values for 30 pairs. The 6 pairs of solid elements, whose values rest on estimated surface energies, were 0.27 J/m² off (root mean square), but the 24 of a metal on a carbide, nitride or boride, mostly measured as liquid drops and then raised by 28% (the median by which the solid metals' calculated surface energies exceed their liquids' measured surface tensions), were 1.3 J/m² too high on average, and their differences hardly beat predicting none (1.15 against 1.26 J/m²). The work functions of 41 faces, nearly all of elements, were 0.31 eV off, and 0.11 eV too low on average. Works between other compounds, and the distance, are unchecked. About a fifth of the library was added after this comparison: most of its magnets, ordered alloys and semimetals, every crystal of over 24 atoms, and those with Pr, Nd or a noble gas.", "properties": {"work of separation": {"bar": "missed, with an error in a change of 1.18 J/m², against a bar of 0.45 and 1.44 for predicting no change", "least_change_taken_as_resolved": "1.45 J/m²"}, "contact potential": {"bar": "missed, with an error in a change of 0.41 eV, against a bar of 0.30 and 0.82 for predicting no change", "least_change_taken_as_resolved": "0.45 eV"}}}, "warnings": ["Nothing tests how far the two crystals would react in time, or whether this interface could be grown. Other faces, endings or oxygen contents can give very different values."], "substrate": {"formula": "ZrPtGe", "space_group": "Pnma", "lattice_lengths_A": [6.677, 3.977, 7.685], "face": "(100)", "cells_in_the_ending": 1, "outer_planes_before_relaxing": "Zr, Zr at 0.4 Å, Pt at 1.1 Å, Ge₂ at 1.9 Å", "on_the_relaxed_bare_face": "each element's outermost atom lies at a depth of 0.0 Å for Zr, 0.9 Å for Pt and 1.4 Å for Ge", "bare_work_function_eV": 3.66}, "film": {"formula": "Co", "space_group": "P6_3/mmc", "lattice_lengths_A": [2.466, 2.466, 4.003], "face": "(10-10)", "cells_in_the_ending": 1, "outer_planes_before_relaxing": "Co, Co at 0.7 Å, Co at 2.1 Å, Co at 2.8 Å", "note": "The lattice lengths are the unstrained crystal's, and the bare levels the strained film's.", "bare_work_function_eV": 4.85}, "fit": "3 cells of Co(10-10) on 1 of ZrPtGe(100), with [0001] along [010], in 30.6 Å² and 60 atoms; the film is strained by +3.9% and −0.6% in the plane and −1.8% along its normal", "values": {"work_of_separation_J_per_m2": 3.92, "shortest_distance_across_A": 2.46, "contact_potential_eV": 1.19}, "standard_errors": {}, "definitions": {"work_of_separation_J_per_m2": "The energy to part the interface into two relaxed slabs, with the film still strained.", "shortest_distance_across_A": "The shortest distance between an atom of the substrate and one of the film.", "contact_potential_eV": "The film's work function less the substrate's, on the bare faces that join."}, "search": ["the learned potential PET-MAD, with D3's dispersion, relaxed 30 placings of 3 pairs of endings, and has a work of separation of 4.76 J/m² for this one", "ZrPtGe ends, before relaxing and in one cell of its face, in Zr, Zr at 0.4 Å, Pt at 1.1 Å, Ge₂ at 1.9 Å", "Co ends, before relaxing and in one cell of its face, in Co, Co at 0.7 Å, Co at 2.1 Å, Co at 2.8 Å", "the potential has no spin, and was given Ni in place of Co", "in the search, ferromagnetic Co kept its bulk's structure throughout"], "other_endings": ["in the same DFT with ZrPtGe ending in Pt, Ge₂ at 0.7 Å, Pt at 1.4 Å, Zr at 2.2 Å, which ranks 0.45 J/m² behind: contact potential −0.18 eV and work of separation 3.48 J/m², with a bare work function of 5.03 eV for ZrPtGe and Co–Ge nearest across (its joined cell's furthest atom, of Pt, moved 0.36 Å)", "in the same DFT with ZrPtGe ending in Zr, Pt at 0.8 Å, Ge₂ at 1.5 Å, Pt at 2.2 Å, which ranks 0.66 J/m² behind: contact potential +1.71 eV and work of separation 3.36 J/m², with a bare work function of 3.14 eV for ZrPtGe and Co–Zr nearest across (its joined cell's furthest atom, of Zr, moved 0.36 Å)"], "bonding": "shortest distance across 2.46 Å (Co–Zr, the film's atom first); contacts within 1.17 times their covalent radii and 0.7 Å of both atoms' shortest: Co–Zr 32.7 per nm² at 2.46–3.15 Å, Co–Pt 6.5 per nm² at 2.76–2.90 Å", "structure": {"cell_A": [[3.977, 0.0, 0.0], [0.0, 7.685, 0.0], [0.0, 0.0, 38.4]], "symbols": "Pt Ge Ge Pt Zr Zr Pt Ge Ge Pt Zr Zr Pt Ge Ge Pt Zr Zr Pt Ge Ge Pt Zr Zr Co Co Co Co Co Co Co Co Co Co Co Co Co Co Co Co Co Co Co Co Co Co Co Co Co Co Co Co Co Co Co Co Co Co Co Co", "substrate_atoms": 24, "positions_from_the_learned_potential_A": [[0.99, 4.28, 6.86], [2.99, 2.73, 6.74], [0.99, 6.88, 7.04], [2.98, 0.49, 7.95], [2.99, 5.32, 8.5], [0.99, 2.36, 8.85], [1.0, 7.16, 9.75], [2.98, 0.92, 10.42], [0.99, 4.74, 10.47], [2.98, 3.33, 11.12], [2.98, 6.28, 11.91], [0.99, 1.4, 12.27], [0.99, 4.34, 13.05], [2.98, 2.92, 13.7], [1.0, 6.75, 13.83], [2.99, 0.5, 14.41], [2.98, 5.21, 15.26], [0.99, 2.45, 15.58], [1.0, 7.16, 16.47], [2.98, 0.97, 16.94], [0.99, 4.67, 17.17], [2.98, 3.35, 17.97], [2.98, 6.23, 18.44], [0.99, 1.54, 18.87], [0.99, 2.3, 31.66], [2.97, 1.02, 30.96], [0.99, 3.58, 29.56], [2.97, 2.3, 28.87], [0.99, 2.3, 27.47], [2.97, 1.02, 26.77], [0.99, 3.58, 25.37], [2.97, 2.3, 24.67], [0.99, 2.3, 23.27], [2.97, 1.02, 22.57], [0.99, 3.58, 21.17], [2.97, 2.3, 20.47], [0.99, 4.86, 31.66], [2.97, 3.58, 30.96], [0.99, 6.14, 29.56], [2.97, 4.86, 28.87], [0.99, 4.86, 27.47], [2.97, 3.58, 26.77], [0.99, 6.14, 25.37], [2.97, 4.86, 24.67], [0.99, 4.86, 23.27], [2.97, 3.58, 22.57], [0.99, 6.14, 21.17], [2.97, 4.86, 20.47], [0.99, 7.42, 31.66], [2.97, 6.14, 30.96], [0.99, 1.02, 29.56], [2.97, 7.42, 28.87], [0.99, 7.42, 27.47], [2.97, 6.14, 26.77], [0.99, 1.02, 25.37], [2.97, 7.42, 24.67], [0.99, 7.42, 23.27], [2.97, 6.14, 22.57], [0.99, 1.02, 21.17], [2.97, 7.42, 20.47]], "relaxed_positions_A": [[0.99, 4.28, 6.86], [2.99, 2.73, 6.74], [0.99, 6.88, 7.04], [2.98, 0.49, 7.95], [2.99, 5.32, 8.5], [0.99, 2.36, 8.85], [1.0, 7.16, 9.75], [2.98, 0.92, 10.42], [0.99, 4.74, 10.47], [2.98, 3.33, 11.12], [2.98, 6.28, 11.91], [0.99, 1.4, 12.27], [0.99, 4.34, 13.05], [2.98, 2.9, 13.71], [0.99, 6.75, 13.8], [2.98, 0.47, 14.43], [2.98, 5.22, 15.24], [0.99, 2.42, 15.58], [0.99, 7.13, 16.43], [2.98, 0.99, 16.99], [0.99, 4.68, 17.15], [2.98, 3.42, 18.0], [2.98, 6.28, 18.44], [0.99, 1.46, 18.88], [0.99, 2.3, 31.67], [2.97, 1.02, 30.97], [0.99, 3.58, 29.57], [2.97, 2.3, 28.88], [0.99, 2.3, 27.48], [2.97, 1.02, 26.78], [0.99, 3.62, 25.34], [2.98, 2.31, 24.75], [0.99, 2.36, 23.27], [2.98, 1.06, 22.74], [0.99, 3.57, 21.1], [2.98, 2.33, 20.53], [0.99, 4.86, 31.67], [2.97, 3.58, 30.97], [0.99, 6.14, 29.57], [2.97, 4.86, 28.88], [0.99, 4.86, 27.48], [2.97, 3.58, 26.78], [0.99, 6.13, 25.34], [2.98, 4.86, 24.69], [0.99, 4.86, 23.16], [2.98, 3.54, 22.62], [0.99, 6.22, 20.81], [2.98, 4.78, 20.56], [0.99, 7.42, 31.67], [2.97, 6.14, 30.97], [0.99, 1.02, 29.57], [2.97, 7.42, 28.88], [0.99, 7.42, 27.48], [2.97, 6.14, 26.78], [0.99, 1.0, 25.33], [2.98, 7.4, 24.71], [0.99, 7.36, 23.24], [2.98, 6.09, 22.59], [0.99, 1.03, 21.3], [2.98, 7.54, 20.71]], "largest_force_eV_per_A": 0.053}, "run_times": ["structure search with the learned potential PET-MAD and D3 (60 atoms): 117 s on 16 vCPUs (Intel Xeon).", "r²SCAN+rVV10 relaxation of a slab in our DFT code, 6 runs (24 to 60 atoms): 70 to 1,236 s each on 16 vCPUs (AMD EPYC, Intel Xeon).", "r²SCAN+rVV10 single point of a slab in our DFT code, 7 runs (24 to 60 atoms): 32 to 760 s each on 16 vCPUs (AMD EPYC, Intel Xeon).", "r²SCAN+rVV10 relaxation of a slab in our DFT code (24 atoms): 82 s on 16 vCPUs (Intel Xeon)."]}